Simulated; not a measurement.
{"formula": "Be2GeSiAs4", "space_group": "I-4", "property": "surface energy and band edges", "of": {"face": "(1 1 2)", "terminations": ["2 As, with 2 As at 0.14 Å and Be2GeSi at 0.85 Å beneath it as cut", "Be2GeSi, with 2 As at 0.70 Å beneath it as cut"]}, "method": {"name": "r²SCAN on a slab", "program": "dft"}, "notes": ["The cut breaks 4.0 Be–As (2.25 to 2.26 Å), 2.0 Ge–As (2.43 Å) and 2.0 Si–As (2.37 Å) bonds per nm², for the two new faces together.", "The slab's two sides differ, so its energy and stress are their means, and any pair of numbers is in the order of the terminations.", "The slab is bare and stoichiometric. A learned potential (PET-OMat) chose its cut."], "caution": "Some of these results are doubtful; see the notes after them.", "values": {"mean_surface_energy_J_per_m2": null, "ionisation_energy_eV": null, "electron_affinity_eV": null}, "structure": {"cell": {"a": 5.367, "c": 10.745}, "sites": [["Be", "2a", 0, 0, 0], ["Be", "2c", 0, 0.5, 0.25], ["Ge", "2b", 0, 0, 0.5], ["Si", "2d", 0, 0.5, 0.75], ["As", "8g", 0.2274, 0.2441, 0.1273]], "relaxed_in": "r²SCAN", "starting_structure": "a calculated one from the Open Quantum Materials Database", "slab": {"atoms": 48, "thickness_A": 18.6, "surface_cell": {"a": 6.58, "b": 7.59, "gamma": 90.0}}}, "ground_state": {"method": "r²SCAN", "program": "dft", "energy_above_hull_meV_per_atom": 0, "magnetic_order": "none"}, "notes_on_the_results": {"notes": ["As cut, the slab has an electric field inside, from a polar cut or from charge that passes between its sides, and it wasn't relaxed. Another termination of this face needn't have one. Such a field tilts a slab's levels, and makes its energy depend on its thickness. So its figures are unreliable, and none is given as a value.", "The remaining notes are on the crystal's structure and ground state.", "At its size, the gap in r²SCAN is typically 20 to 40% too narrow, by our tests, and can be under half the real one."], "on_the_method": {"known_error": "None applies, since it gives no value."}}, "run_times": {"this_property": ["The learned potential PET-OMat, first guess at the structure, which DFT may not use (8 atoms): 8 s on 4 vCPUs (AMD EPYC).", "The learned potential PET-OMat, screening and relaxations of candidate slabs, 4 runs (at most 128 atoms): from 43 s (1 face) to 5.0 min (14 faces) on 16 vCPUs, summing to 8.1 min.", "r²SCAN single point, 23 runs: from 17 s (16 atoms, 126 k-points) to 6.2 min (80 atoms, 54 k-points, cell with vacuum) on 16 vCPUs (AMD EPYC), summing to 30 min.", "r²SCAN single point, 5 runs: from 19 s (8 atoms, 225 k-points) to 48 s (16 atoms, 112 k-points) on 4 vCPUs (AMD EPYC), summing to 2.5 min.", "r²SCAN relaxation in a fixed cell, 4 runs (cell with vacuum): from 30 s (24 atoms, 16 k-points, 6 steps) to 2.0 min (64 atoms, 15 k-points, 5 steps) on 16 vCPUs (AMD EPYC), summing to 4.6 min.", "r²SCAN single point with band energies, 2 runs (cell with vacuum): 60 s (40 atoms, 25 k-points, bands at 20 k-points) and 2.9 min (64 atoms, 18 k-points, bands at 22 k-points) on 16 vCPUs (AMD EPYC).", "r²SCAN single point with band energies, 2 runs (8 atoms, bands at 1 k-point): 9 s (5×5×5 k-mesh) and 10 s (128 k-points) on 4 vCPUs (AMD EPYC).", "HSE06 single point with band energies (8 atoms, 5×5×5 k-mesh, bands at 2 k-points): 33 s on 16 vCPUs (AMD EPYC).", "HSE06 single point, 2 runs (cell with vacuum): 6.6 min (24 atoms, 9 k-points) and 21 min (48 atoms, 6 k-points) on 16 vCPUs (AMD EPYC).", "Together these used 20 vCPU-hours.", "These runs were for 6 cuts of its faces together."]}}